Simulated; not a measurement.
{"formula": "Hf6C2ON3", "space_group": "C2/m", "property": "optical response and colour of a metal", "method": {"name": "r²SCAN", "program": "dft", "known_error": "In our tests on 21 metals, its reflectance near 633 nm missed the measured one by 4 percentage points in the median, but by 19 to 28 in copper, TiN and AuAl₂, and in an earlier test by 38 in VN."}, "notes": ["The spectrum is that of independent particles, without local fields or spin–orbit coupling. The free electrons' damping isn't calculated, but taken as 0.1 eV. The transitions between bands are smeared by 0.1 eV, and their lifetimes, which would smooth peaks and dips, are left out.", "A reflectance is a flat surface's at normal incidence, and the colour is that of its mirror reflection in daylight. They and ε are means over polarisations. The film is free-standing and has that mean ε, and the sunlight is AM1.5G. The sphere is far smaller than the wavelength, and a value for a range is a mean over photon energy.", "The lowest plasmon is taken as the first energy at which ε₁ rises through zero with an ε₂ under 2, or under 5 if that zero is sharp. The strongest peak of energy loss can lie far higher. Over 8 eV ε₁ often grazes zero, so the plasmon can be many eV wide, and another zero could have counted. Its energy hasn't been tested against measurement."], "structure": {"cell": {"a": 5.612, "b": 9.713, "c": 5.595, "beta": 109.72}, "sites": [["Hf", "4i", 0.2657, 0, 0.7412], ["Hf", "8j", 0.2423, 0.325, 0.7527], ["C", "4g", 0, 0.3345, 0], ["O", "2a", 0, 0, 0], ["N", "2d", 0, 0.5, 0.5], ["N", "4h", 0, 0.1663, 0.5]], "relaxed_in": "r²SCAN", "starting_structure": "a calculated one from the Alexandria database"}, "values": {"unscreened_plasma_energy_of_free_electrons_eV": 5.13, "least_unscreened_plasma_energy_over_polarisations_eV": 4.25, "polarisation_of_plasmon_and_onset": "in the direction in which the crystal conducts best", "lowest_plasmon_eV": 19.02, "interband_onset_eV": null, "reflectance_percent": {"450 nm": 54, "550 nm": 75, "633 nm": 79, "650 nm": 80}, "permittivity_at_633_nm": {"ε1": -14, "ε2": 8.4}, "interband_ε2": {"0.5 eV": 47, "0.75 eV": 55, "1 eV": 53, "1.25 eV": 41, "1.5 eV": 21, "2 eV": 7.4, "3 eV": 2.5, "5 eV": 4.5}, "plasmonic_quality_−ε1/ε2_at_633_nm": 1.7, "colour_CIELAB": {"L*": 89, "a*": -4, "b*": 18, "C*": 19}, "sunlight_absorbed_by_an_opaque_piece_percent": 28, "daylight_through_a_10_nm_film_percent": 48, "width_of_hyperbolic_range_eV": 0.0, "absorption_of_a_small_sphere_in_water_um2_per_um3": {"400 to 700 nm": 46, "700 to 1350 nm": 2.7}, "mean_interband_ε2_from_800_to_2500_nm": 45}, "ground_state": {"method": "r²SCAN", "program": "dft", "energy_above_hull_meV_per_atom": 63, "magnetic_order": "none"}, "notes_on_the_results": {"notes": ["The free electrons' plasma energy is 5.13 eV (6.4 at 40° from c, 4.5 along b and 4.2 at 20° from a). The plasmon is given for light polarised in the direction in which the crystal conducts best. That polarisation's ε₁ first rises through zero at 3.02 eV, but with an ε₂ of 2.2 that is too damped to count as a plasmon. With such a loss a zero counts only if its width is under a fifth of its energy, and this one's width is 0.65 eV. The lowest zero that is sharp, or has little loss, is the plasmon at 19.02 eV.", "Up to 8 eV, the mean ε₂ of the transitions between bands has a local peak of 57 at 0.8 eV. For light polarised in the direction in which the crystal conducts best, the ε₂ of the transitions between bands is already over 1 at 0.3 eV, the lowest energy that is looked at, so no onset is given. A clear window, in which it stays under 1 just above the plasmon, is looked for only where the plasmon lies under 5 eV.", "At 633 nm, depending on the polarisation, the reflectance runs from 77 to 82%, a contrast of 4 points by the unrounded values.", "Between 0.5 and 5 eV, a small sphere of it in water absorbs with its most prominent peak at 2.72 eV, where its cross-section for each volume is 90 μm² per μm³ and ε is −2.3 + 2.3i for the polarisation that absorbs most. The sphere's plasmon needs ε₁ near −3.5 and a small ε₂.", "From 0.54 eV to 1.06 eV, ε₁ is negative for one polarisation and positive for another, and that is the widest of several such stretches. But to count as hyperbolic it has to be larger in size than ε₂ in both, and no such range is 0.05 eV wide. Within that stretch it comes nearest at 0.78 eV, where ε is −75 + 40i at 37° from c and 21 + 56i at 17° from a."]}, "run_times": {"this_property": ["r²SCAN single point with independent-particle optics (12 atoms, 8×8×8 k-mesh, 171 bands, k·p interpolation between the k-points): 79 s on 16 vCPUs (AMD EPYC)."]}}